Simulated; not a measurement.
{"formula": "Ba4PdO6", "space_group": "R-3c", "property": "phonon spectrum", "method": {"name": "harmonic phonons by finite displacements in r²SCAN", "program": "The DFT code for the forces and phonopy 4.13 for the interpolation, with our own scripts for the force constants and sums", "known_error": "In our tests of r²SCAN on insulators without moments, the highest optical frequency at Γ, without any longitudinal shift, was typically 1.3% from the measured one (91 crystals) and the entropy at 298 K 1.2% (62), with nine in ten within about 6 and 4%, but one soft polar mode was 30% too low."}, "notes": ["The force constants are from frozen waves at 4 distinct wavevectors, on a superlattice that is at least 14 Å across.", "The LO–TO splitting is from Born charges and ε∞ found by perturbation theory with r²SCAN.", "The optical frequencies at Γ are without the shift of the longitudinal modes.", "The sums over the modes are given whether or not the crystal survives to each temperature, and leave out anharmonicity and thermal expansion.", "An instability between the calculated wavevectors could be missed, as could a weak one to a uniform strain.", "The Debye temperature is that of a Debye spectrum with the same mean frequency, and can lie far from the usual one, which rests on the sound waves.", "The dispersion's lines are in the reciprocal axes of the conventional cell, and run from Γ up to the wave that doubles the primitive cell. A point with * is interpolated, which is least sure for the lowest branches, and can make a real mode imaginary. At ζ = 0 the longitudinal modes have their shift for that direction.", "Wavevectors q are in the reciprocal axes of the conventional cell.", "The remaining notes are on the crystal's structure and ground state.", "In our tests on compounds of Rh, Ir, Pd, Pt or Au with oxygen or a halogen, the gap in r²SCAN was typically 30 to 50% narrower than HSE06's, which may itself be too wide."], "structure": {"cell": {"a": 10.224, "c": 12.706}, "sites": [["Ba", "6a", 0, 0, 0.25], ["Ba", "18e", 0.3698, 0, 0.25], ["Pd", "6b", 0, 0, 0], ["O", "36f", 0.0216, 0.1766, 0.4058]], "relaxed_in": "r²SCAN", "starting_structure": "a calculated one from the Materials Project"}, "values": {"has_imaginary_modes": false, "highest_frequency_cm-1": 509, "optical_frequencies_at_gamma_cm-1": [54, 54, 79, 79, 80, 80, 80, 82, 92, 98, 99, 99, 116, 119, 119, 119, 122, 122, 138, 138, 143, 143, 149, 149, 162, 172, 178, 189, 210, 237, 237, 265, 265, 270, 291, 303, 303, 312, 312, 315, 315, 339, 343, 343, 353, 355, 355, 367, 367, 383, 405, 405, 415, 422, 425, 425, 440, 440, 451, 455, 455, 465, 480], "highest_longitudinal_frequency_at_gamma_cm-1": 509, "frequencies_at_zone_boundary_cm-1": {"q = (1/2, 0, 1/2)": [43, 43, 54, 54, 75, 75, 84, 84, 86, 86, 93, 93, 95, 95, 102, 102, 108, 108, 119, 119, 134, 134, 136, 136, 143, 143, 157, 157, 194, 194, 204, 204, 247, 247, 253, 253, 284, 284, 307, 307, 311, 311, 326, 326, 339, 339, 350, 350, 361, 361, 372, 372, 395, 395, 412, 412, 431, 431, 435, 435, 438, 438, 475, 475, 491, 491], "q = (0, 1/2, 1)": [45, 57, 68, 70, 70, 71, 72, 78, 78, 81, 91, 97, 98, 98, 102, 104, 109, 113, 114, 127, 128, 128, 142, 143, 146, 147, 163, 176, 183, 186, 190, 194, 231, 246, 252, 274, 283, 289, 300, 310, 320, 321, 324, 329, 340, 340, 347, 350, 354, 360, 374, 376, 385, 407, 410, 413, 424, 428, 429, 430, 441, 447, 470, 478, 490, 500], "q = (0, 0, 3/2)": [69, 69, 69, 69, 78, 78, 78, 78, 78, 78, 88, 88, 94, 94, 94, 94, 116, 116, 122, 122, 122, 122, 153, 153, 153, 153, 153, 153, 185, 185, 191, 191, 247, 247, 247, 247, 290, 290, 320, 320, 320, 320, 325, 325, 325, 325, 354, 354, 354, 354, 356, 356, 398, 398, 412, 412, 412, 412, 467, 467, 471, 471, 471, 471, 472, 472]}, "dispersion_cm-1": {"(ζ, 0, 0)": {"ζ = 0": [0, 0, 0, 54, 54, 79, 80, 80, 80, 80, 82, 92, 98, 99, 103, 116, 119, 119, 119, 122, 123, 138, 143, 143, 144, 149, 162, 172, 178, 189, 207, 210, 237, 237, 265, 265, 270, 291, 303, 306, 312, 312, 315, 315, 339, 343, 343, 353, 355, 355, 367, 367, 383, 405, 415, 422, 425, 425, 440, 440, 450, 451, 455, 465, 480, 509], "ζ = 3/4*": [52, 56, 61, 62, 74, 76, 77, 79, 80, 84, 90, 90, 92, 98, 105, 108, 108, 113, 119, 122, 128, 129, 144, 144, 146, 149, 162, 174, 181, 186, 191, 193, 234, 245, 252, 265, 285, 290, 308, 312, 312, 321, 328, 331, 337, 339, 342, 343, 355, 355, 375, 380, 392, 401, 408, 414, 418, 421, 428, 434, 457, 460, 469, 478, 488, 494], "ζ = 3/2": [45, 57, 68, 70, 70, 71, 72, 78, 78, 81, 91, 97, 98, 98, 102, 104, 109, 113, 114, 127, 128, 128, 142, 143, 146, 147, 163, 176, 183, 186, 190, 194, 231, 246, 252, 274, 283, 289, 300, 310, 320, 321, 324, 329, 340, 340, 347, 350, 354, 360, 374, 376, 385, 407, 410, 413, 424, 428, 429, 430, 441, 447, 470, 478, 490, 500]}, "(ζ, ζ, 0)": {"ζ = 0": [0, 0, 0, 54, 54, 79, 80, 80, 80, 80, 82, 92, 98, 99, 103, 116, 119, 119, 119, 122, 123, 138, 143, 143, 144, 149, 162, 172, 178, 189, 207, 210, 237, 237, 265, 265, 270, 291, 303, 306, 312, 312, 315, 315, 339, 343, 343, 353, 355, 355, 367, 367, 383, 405, 415, 422, 425, 425, 440, 440, 450, 451, 455, 465, 480, 509], "ζ = 1/3*": [42, 49, 54, 63, 73, 75, 79, 79, 81, 89, 90, 91, 94, 97, 104, 107, 110, 115, 116, 125, 128, 130, 133, 143, 145, 147, 170, 180, 181, 188, 194, 196, 234, 247, 251, 268, 285, 286, 300, 306, 317, 321, 325, 330, 334, 342, 344, 348, 354, 363, 365, 384, 395, 396, 411, 415, 424, 426, 426, 435, 441, 451, 468, 478, 485, 502], "ζ = 1/2": [45, 57, 68, 70, 70, 71, 72, 78, 78, 81, 91, 97, 98, 98, 102, 104, 109, 113, 114, 127, 128, 128, 142, 143, 146, 147, 163, 176, 183, 186, 190, 194, 231, 246, 252, 274, 283, 289, 300, 310, 320, 321, 324, 329, 340, 340, 347, 350, 354, 360, 374, 376, 385, 407, 410, 413, 424, 428, 429, 430, 441, 447, 470, 478, 490, 500]}, "(0, 0, ζ)": {"ζ = 0": [0, 0, 0, 54, 54, 79, 79, 80, 80, 80, 82, 93, 99, 99, 106, 116, 119, 119, 119, 122, 122, 138, 138, 143, 143, 149, 149, 162, 172, 189, 210, 235, 237, 237, 265, 265, 271, 291, 303, 303, 312, 312, 315, 315, 339, 343, 343, 355, 355, 355, 367, 367, 405, 405, 415, 422, 425, 425, 440, 440, 451, 455, 455, 465, 480, 509], "ζ = 3/4*": [42, 42, 65, 65, 70, 75, 75, 81, 82, 82, 84, 90, 90, 98, 105, 109, 116, 116, 123, 123, 129, 129, 138, 145, 145, 149, 157, 157, 182, 190, 194, 206, 237, 237, 260, 260, 280, 292, 308, 308, 319, 319, 327, 327, 336, 336, 347, 347, 364, 366, 366, 375, 400, 400, 404, 413, 418, 421, 421, 442, 442, 472, 475, 476, 476, 498], "ζ = 3/2": [69, 69, 69, 69, 78, 78, 78, 78, 78, 78, 88, 88, 94, 94, 94, 94, 116, 116, 122, 122, 122, 122, 153, 153, 153, 153, 153, 153, 185, 185, 191, 191, 247, 247, 247, 247, 290, 290, 320, 320, 320, 320, 325, 325, 325, 325, 354, 354, 354, 354, 356, 356, 398, 398, 412, 412, 412, 412, 467, 467, 471, 471, 471, 471, 472, 472]}}, "density_of_states": {"bin_width_cm-1": 40, "percent_of_modes": [1, 11, 17, 12, 7, 2, 5, 8, 12, 6, 10, 6, 3]}, "mean_frequency_cm-1": 244, "mean_frequency_by_element_cm-1": {"Ba": 105, "Pd": 233, "O": 339}, "debye_temperature_of_the_mean_frequency_K": 468, "widest_gap_cm-1": 8, "branch_groups": [{"branches": 38, "range_cm-1": [0, 292], "kinetic_energy_percent": {"Ba": 62, "O": 27, "Pd": 11}}, {"branches": 28, "range_cm-1": [300, 509], "kinetic_energy_percent": {"O": 92}}], "zero_point_energy_meV_per_atom": 45.4, "vibrational_free_energy_meV_per_atom": {"50 K": 45, "100 K": 42, "200 K": 27, "298 K": 2, "600 K": -112, "1000 K": -322}, "vibrational_entropy_J_per_K_mol_atoms": {"50 K": 3.1, "100 K": 9.0, "200 K": 19.7, "298 K": 27.8, "600 K": 43.9, "1000 K": 56.4}, "isochoric_heat_capacity_J_per_K_mol_atoms": {"50 K": 5.8, "100 K": 11.7, "200 K": 18.8, "298 K": 21.7, "600 K": 24.0, "1000 K": 24.6}, "isochoric_specific_heat_at_298_K_J_per_g_K": 0.317, "mean_on_site_force_constant_N_per_m": {"Ba": 108, "Pd": 452, "O": 117}, "rms_displacement_along_one_axis_at_298_K_Å": {"Ba": 0.09, "Pd": 0.066, "O": 0.093}, "rms_displacement_along_one_axis_at_0_K_Å": {"Ba": 0.037, "Pd": 0.031, "O": 0.06}, "rms_displacement_by_axis_at_298_K_Å": {"Ba": {"c": 0.088, "perpendicular to c": 0.09}, "Pd": {"c": 0.064, "perpendicular to c": 0.067}, "O": {"c": 0.091, "perpendicular to c": 0.094}}}, "ground_state": {"method": "r²SCAN", "program": "dft", "energy_above_hull_meV_per_atom": 0, "magnetic_order": "none"}, "notes_on_the_results": {"notes": ["The zone's boundary is listed only where a wave doubles the cell. The softest mode there has 88% of its kinetic energy on Ba. Ba moves furthest."]}, "run_times": {"this_property": ["r²SCAN single point (22 atoms, 128 k-points): 33 s on 4 vCPUs (AMD EPYC).", "r²SCAN single point, 56 runs: from 24 s (22 atoms, 128 k-points) to 65 s (44 atoms, 4×4×4 k-mesh) on 16 vCPUs (AMD EPYC), summing to 44 min.", "r²SCAN DFPT permittivity and Born charges with their ground state (22 atoms, 54 k-points, further k-points of its own for the field's response): 32 s on 16 vCPUs (AMD EPYC).", "phonopy, phonon spectrum and thermal properties from given force constants (22 atoms): 4 s on 4 vCPUs (AMD EPYC).", "phonopy, phonon density of states from given force constants (22 atoms): 2 s on 4 vCPUs (AMD EPYC).", "phonopy, phonon dispersion from given force constants (22 atoms): 2 s on 4 vCPUs (AMD EPYC).", "Together these used 12 vCPU-hours."]}}